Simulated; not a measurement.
{"material": "amorphous SiO₂/largely crystalline HfO₂ with an oxide layer of 50% Ba and 50% La", "family": "dipole layers between amorphous silica and largely crystalline hafnia", "design": {"dopant": "Ba", "codopant": "La", "share": 50}, "added_cations_1e14_per_cm2": {"Ba": 3.63, "La": 3.63}, "method": "Learned potentials made this structure. NEP89 quenched the two films, and PET-MAD relaxed them, and then, with every mass set to 25 u, melted the middle of the stack at 5000 K, held it at 3200 K for 4.5 ps, cooled it to 1400 K in 9 ps and then to 100 K, and relaxed it. r²SCAN at 500 eV (PAW, Γ point, dipole correction) then relaxed it for up to 12 steps, towards 0.12 eV/Å. Atoms tagged 0 stayed where the potentials put them, and those tagged 2 moved as one body. The undoped stacks' and crystalline oxides' values were calculated beforehand in the DFT code, with the same PAW files. A threshold shift is the vacuum step of a blank, which is the same stack with a layer of HfO₂, less this stack's.", "check_against_measurements": "This method missed its check: for six elements, differences between mean shifts were 0.32 V off, where 0.25 was allowed and predicting no change gives 0.44. That supports a large change's direction, and not its size. The other quantities are unchecked. No measured shift was compared for Ba.", "limits": "There is no silicon channel, gate metal or fixed charge, and the layer was put at the interface by hand. The potentials have no explicit long-range electrostatics. PET-MAD's energies favour large dipoles more than r²SCAN's do, so it probably exaggerates differences between layers. The slab's free faces can set its gap. The melt's height is fixed by an assumed volume for each oxide, which the added thickness mostly repeats.", "note": "This is one small glass. Its step scatters from glass to glass by 0.6 to 1.2 V, depending on the layer, so only the mean of many is a prediction. A state's shares are as the DFT code divides it among the atoms, and another division would give other shares.", "zero_of_the_shifts": "The blank only adds HfO₂ to HfO₂, which should shift nothing, yet its vacuum step lies 0.26 ± 0.05 V from that of the stack with no layer, for an unknown cause. So the zero of these shifts is unsure by about that much, and those from the blank were mostly more negative than the measured ones.", "threshold_shift_of_all_cells_V": {"mean": -1.017, "standard_error": 0.071, "cells": 128, "mean_from_the_stack_with_no_layer": -0.752}, "r2SCAN": {"vacuum_step_hafnia_less_silica_eV": 0.522, "slab_gap_eV": 3.378, "highest_filled_state_shares": {"O": 0.95, "Si": 0.0, "Hf": 0.05, "La": 0.0, "Ba": 0.0}, "lowest_empty_state_shares": {"O": 0.61, "Si": 0.36, "Hf": 0.0, "La": 0.01, "Ba": 0.02}, "threshold_shift_V": -2.344, "largest_force_left_eV_per_angstrom": 0.078, "dopants": {"Ba": {"effective_coordination_number": 5.48, "oxygen_bond_angstrom": 2.66, "share_of_its_oxygens_on_Si": 0.61, "share_of_its_oxygens_on_Hf": 0.43}, "La": {"effective_coordination_number": 4.65, "oxygen_bond_angstrom": 2.381, "share_of_its_oxygens_on_Si": 0.53, "share_of_its_oxygens_on_Hf": 0.47}}, "Si_O_Si_bridges": 43, "oxygens_on_one_Si": 10, "O_O_bonds": 0}, "structure_from_the_learned_potentials": {"cell_angstrom": [10.5, 10.5, 30.0], "elements": "O O Si O O O O O O Si Si Si Si O O Si O Si O O O Si Si O O Si O O Si O O O O Si O Si Si O O Si O O O O O O O O Si O O O Si O O O O Si Si Si Si O Si Si O O O O O Si O O Hf O O Hf O Hf Hf O O O Hf Hf O O Hf O Hf O Hf O O O Hf O Hf O O O O O Hf O O O O O O O O O O O O O O O O Hf O O Hf Hf O O O Hf O O Hf Hf O O O Hf O O Hf Hf O Hf Hf Hf O O O O La La O O Ba La La Ba O O O O Ba Ba", "tags": "110010010100100011101110111010101001111001101001011001010110000100111010212121212121211122222212111112212222111211112111111211222211222212212122111111111111111111", "positions_angstrom": [[1.509, 4.972, 12.24], [4.545, 8.251, 10.155], [0.344, 5.976, 6.412], [9.718, 9.804, 5.6], [5.105, 3.196, 10.765], [4.152, 6.838, 8.098], [7.251, 0.693, 5.484], [0.48, 5.823, 9.992], [0.529, 8.757, 7.719], [7.446, 0.352, 11.45], [0.458, 9.596, 9.091], [3.5, 6.407, 6.671], [4.962, 6.986, 11.166], [6.832, 5.11, 6.962], [0.654, 3.058, 8.143], [5.507, 4.121, 6.83], [7.063, 10.357, 9.954], [2.345, 0.45, 10.965], [8.263, 5.894, 9.324], [6.113, 8.684, 8.104], [2.832, 4.416, 9.878], [4.484, 4.257, 9.717], [9.55, 6.69, 10.066], [4.323, 5.068, 6.215], [1.26, 0.68, 12.068], [3.718, 9.633, 14.951], [6.51, 7.147, 11.731], [5.189, 3.599, 8.338], [1.072, 2.111, 9.343], [5.562, 2.706, 5.958], [3.962, 6.876, 12.391], [8.28, 10.356, 7.688], [7.465, 2.031, 11.417], [6.818, 10.139, 8.371], [4.544, 0.043, 5.568], [1.47, 4.962, 13.975], [6.314, 3.125, 11.814], [6.183, 10.436, 12.451], [2.535, 1.631, 9.822], [5.759, 1.071, 6.121], [3.595, 9.379, 7.719], [5.456, 2.348, 13.014], [7.073, 4.517, 12.152], [9.48, 6.137, 7.341], [1.466, 6.536, 14.399], [8.721, 3.647, 7.692], [3.735, 7.748, 5.709], [1.802, 9.57, 10.109], [0.486, 8.895, 6.085], [0.593, 3.143, 10.569], [9.979, 8.319, 9.875], [1.92, 6.02, 6.889], [4.563, 8.34, 8.523], [9.04, 6.498, 11.613], [1.916, 9.595, 5.64], [5.096, 5.67, 10.191], [0.292, 7.362, 5.515], [4.85, 0.813, 12.762], [7.605, 6.096, 12.341], [8.717, 0.44, 6.216], [3.476, 9.358, 6.09], [0.119, 4.393, 5.933], [10.071, 3.192, 6.927], [1.388, 4.607, 10.679], [9.642, 1.796, 6.215], [0.574, 0.648, 8.715], [3.847, 0.381, 11.589], [3.536, 9.951, 16.539], [7.835, 6.384, 13.894], [8.234, 5.179, 7.829], [8.716, 10.324, 12.213], [5.866, 0.78, 7.718], [6.566, 5.803, 22.989], [8.38, 2.809, 18.791], [4.818, 6.917, 22.698], [6.45, 6.692, 18.952], [6.565, 4.43, 24.461], [4.778, 4.192, 20.435], [1.319, 3.14, 24.089], [4.949, 8.543, 15.034], [3.068, 4.43, 24.46], [6.541, 0.285, 20.894], [8.318, 8.39, 24.085], [3.071, 6.752, 19.071], [1.32, 9.645, 22.502], [6.612, 0.018, 16.243], [8.311, 4.208, 20.367], [4.724, 8.044, 18.804], [3.066, 5.803, 22.986], [3.067, 9.68, 24.461], [10.068, 0.557, 22.985], [10.067, 4.433, 24.462], [3.068, 1.99, 24.516], [6.568, 7.239, 24.514], [1.319, 9.446, 20.269], [1.319, 4.394, 22.505], [10.204, 6.632, 18.964], [10.03, 5.5, 20.774], [3.114, 5.548, 20.858], [6.771, 8.239, 20.21], [5.221, 0.023, 18.739], [8.316, 4.395, 22.506], [8.318, 3.139, 24.088], [3.014, 8.213, 20.558], [10.068, 1.991, 24.513], [3.067, 7.239, 24.511], [4.818, 1.668, 22.698], [10.068, 7.242, 24.513], [6.715, 7.608, 17.16], [3.154, 6.786, 16.939], [6.132, 4.729, 15.661], [8.316, 9.644, 22.501], [1.379, 7.987, 18.694], [10.085, 0.253, 20.912], [5.538, 2.535, 17.871], [3.078, 0.19, 20.751], [8.317, 6.919, 22.697], [1.383, 5.475, 18.916], [6.477, 3.013, 20.515], [6.687, 1.561, 19.12], [4.822, 5.446, 18.843], [0.95, 0.16, 18.738], [10.025, 1.591, 19.294], [6.567, 0.554, 22.988], [10.02, 2.971, 20.796], [3.163, 3.071, 20.224], [10.067, 9.683, 24.454], [1.319, 8.39, 24.085], [4.817, 9.641, 22.504], [1.319, 1.671, 22.698], [8.294, 9.507, 20.451], [1.335, 4.03, 20.335], [4.818, 4.392, 22.503], [6.568, 1.989, 24.514], [6.568, 9.68, 24.46], [4.818, 8.387, 24.087], [8.269, 5.658, 18.816], [8.317, 1.67, 22.697], [3.067, 0.554, 22.989], [5.461, 9.21, 17.12], [1.317, 6.919, 22.696], [4.708, 9.442, 20.4], [10.066, 5.805, 22.989], [4.818, 3.138, 24.087], [6.589, 5.541, 20.841], [4.281, 0.515, 14.234], [0.071, 4.284, 14.389], [9.852, 8.27, 20.127], [1.356, 7.97, 16.285], [6.131, 2.383, 15.623], [2.338, 9.16, 14.341], [0.906, 2.881, 18.685], [7.566, 8.963, 14.347], [8.545, 4.999, 15.739], [4.381, 5.996, 15.066], [1.558, 7.929, 12.26], [8.336, 0.257, 18.893], [2.853, 4.325, 14.494], [9.968, 6.775, 16.974], [8.205, 2.837, 15.078], [3.018, 1.611, 18.08], [9.943, 2.146, 13.107]]}, "structure_after_r2SCAN": {"cell_angstrom": [10.5, 10.5, 30.0], "elements": "O O Si O O O O O O Si Si Si Si O O Si O Si O O O Si Si O O Si O O Si O O O O Si O Si Si O O Si O O O O O O O O Si O O O Si O O O O Si Si Si Si O Si Si O O O O O Si O O Hf O O Hf O Hf Hf O O O Hf Hf O O Hf O Hf O Hf O O O Hf O Hf O O O O O Hf O O O O O O O O O O O O O O O O Hf O O Hf Hf O O O Hf O O Hf Hf O O O Hf O O Hf Hf O Hf Hf Hf O O O O La La O O Ba La La Ba O O O O Ba Ba", "tags": "110010010100100011101110111010101001111001101001011001010110000100111010212121212121211122222212111112212222111211112111111211222211222212212122111111111111111111", "positions_angstrom": [[1.498, 4.979, 12.165], [4.559, 8.224, 10.153], [0.344, 5.976, 6.412], [9.718, 9.804, 5.6], [5.085, 3.178, 10.77], [4.152, 6.838, 8.098], [7.251, 0.693, 5.484], [0.47, 5.803, 9.917], [0.529, 8.757, 7.719], [7.433, 0.295, 11.452], [0.458, 9.596, 9.091], [3.5, 6.407, 6.671], [5.012, 6.936, 11.127], [6.832, 5.11, 6.962], [0.654, 3.058, 8.143], [5.507, 4.121, 6.83], [7.052, 10.321, 9.948], [2.374, 0.436, 10.876], [8.257, 5.902, 9.309], [6.113, 8.684, 8.104], [2.837, 4.421, 9.836], [4.486, 4.24, 9.716], [9.556, 6.683, 10.054], [4.323, 5.068, 6.215], [1.227, 0.719, 11.895], [3.636, 9.491, 14.814], [6.559, 7.103, 11.676], [5.189, 3.599, 8.338], [1.088, 2.1, 9.339], [5.562, 2.706, 5.958], [4.017, 6.757, 12.34], [8.28, 10.356, 7.688], [7.443, 1.968, 11.395], [6.818, 10.139, 8.371], [4.544, 0.043, 5.568], [1.427, 4.908, 13.891], [6.306, 3.067, 11.806], [6.166, 10.378, 12.44], [2.58, 1.623, 9.732], [5.759, 1.071, 6.121], [3.595, 9.379, 7.719], [5.44, 2.284, 12.997], [7.083, 4.459, 12.096], [9.48, 6.137, 7.341], [1.432, 6.482, 14.288], [8.721, 3.647, 7.692], [3.735, 7.748, 5.709], [1.842, 9.544, 10.04], [0.486, 8.895, 6.085], [0.605, 3.129, 10.545], [9.979, 8.316, 9.862], [1.92, 6.02, 6.889], [4.563, 8.34, 8.523], [9.066, 6.437, 11.595], [1.916, 9.595, 5.64], [5.144, 5.646, 10.124], [0.292, 7.362, 5.515], [4.833, 0.755, 12.745], [7.625, 6.028, 12.307], [8.717, 0.44, 6.216], [3.476, 9.358, 6.09], [0.119, 4.393, 5.933], [10.071, 3.192, 6.927], [1.382, 4.595, 10.623], [9.642, 1.796, 6.215], [0.574, 0.648, 8.715], [3.848, 0.341, 11.548], [3.427, 9.653, 16.419], [7.81, 6.292, 13.862], [8.234, 5.179, 7.829], [8.706, 10.253, 12.192], [5.866, 0.78, 7.718], [6.478, 5.399, 22.785], [8.266, 2.425, 18.601], [4.729, 6.513, 22.494], [6.371, 6.3, 18.73], [6.477, 4.026, 24.257], [4.698, 3.791, 20.217], [1.23, 2.736, 23.885], [4.853, 8.39, 14.823], [2.98, 4.027, 24.256], [6.457, -0.123, 20.695], [8.229, 7.986, 23.881], [3.0, 6.388, 18.91], [1.232, 9.241, 22.298], [6.52, -0.273, 16.204], [8.226, 3.822, 20.162], [4.672, 7.678, 18.661], [2.978, 5.399, 22.783], [2.978, 9.276, 24.257], [9.979, 0.153, 22.781], [9.979, 4.029, 24.258], [2.979, 1.586, 24.312], [6.479, 6.836, 24.31], [1.236, 9.087, 20.078], [1.23, 3.99, 22.301], [10.134, 6.287, 18.784], [9.937, 5.114, 20.557], [3.037, 5.158, 20.654], [6.768, 7.836, 19.95], [5.102, -0.327, 18.575], [8.227, 3.991, 22.302], [8.229, 2.735, 23.885], [2.934, 7.835, 20.394], [9.979, 1.588, 24.309], [2.978, 6.835, 24.308], [4.729, 1.264, 22.495], [9.979, 6.838, 24.309], [6.542, 7.219, 16.893], [3.116, 6.592, 16.775], [6.121, 4.454, 15.547], [8.227, 9.24, 22.297], [1.314, 7.619, 18.55], [10.016, -0.119, 20.699], [5.41, 2.241, 17.818], [2.979, -0.182, 20.531], [8.228, 6.515, 22.494], [1.305, 5.115, 18.705], [6.404, 2.614, 20.379], [6.593, 1.169, 18.981], [4.726, 5.077, 18.635], [0.844, -0.234, 18.5], [9.93, 1.217, 19.085], [6.478, 0.15, 22.784], [9.927, 2.585, 20.591], [3.062, 2.701, 20.033], [9.978, 9.279, 24.251], [1.23, 7.986, 23.881], [4.728, 9.237, 22.3], [1.23, 1.267, 22.494], [8.232, 9.121, 20.258], [1.238, 3.662, 20.131], [4.73, 3.988, 22.299], [6.48, 1.586, 24.311], [6.48, 9.277, 24.256], [4.729, 7.983, 23.883], [8.205, 5.273, 18.546], [8.229, 1.266, 22.493], [2.978, 0.15, 22.785], [5.337, 8.868, 16.978], [1.228, 6.516, 22.492], [4.603, 9.077, 20.225], [9.978, 5.401, 22.785], [4.73, 2.735, 23.883], [6.508, 5.155, 20.599], [4.241, 0.418, 14.202], [0.023, 4.231, 14.275], [9.791, 7.894, 19.963], [1.311, 7.84, 16.203], [6.145, 2.15, 15.61], [2.23, 9.146, 14.178], [0.8, 2.523, 18.479], [7.528, 8.832, 14.308], [8.503, 4.83, 15.68], [4.408, 5.804, 14.977], [1.65, 7.815, 12.148], [8.251, -0.128, 18.698], [2.798, 4.229, 14.375], [9.902, 6.593, 16.808], [8.224, 2.592, 15.053], [2.921, 1.289, 17.904], [9.935, 2.04, 13.122]]}, "run_times": ["melt and quench of 2 cells with the learned potential PET-MAD, 64 runs (162 atoms): 1,986 to 5,332 s each on 4 vCPUs (AMD EPYC, Intel Xeon).", "r²SCAN relaxation, 128 runs (162 atoms): 138 to 1,000 s each on 16 vCPUs (AMD EPYC, Intel Xeon).", "HSE06 single point, 4 runs (162 atoms): 457 to 751 s each on 16 vCPUs (AMD EPYC)."]}